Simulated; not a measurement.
{"formula": "Ca3(AsO4)2", "space_group": "C2/m", "property": "refractive index and optical absorption", "method": {"name": "r²SCAN by independent particles, moved to HSE06's gap, without excitons, local fields, phonons or spin–orbit coupling", "program": "dft", "known_error": "In our tests on 54 crystals with direct gaps over 1.2 eV, it missed the refractive index measured below the gap by 3% on average, while Abbe numbers were about a quarter too high, and absorption near the edge was often only half the measured."}, "notes": ["The remaining notes are on the crystal's structure and ground state.", "The gap in r²SCAN is typically 20 to 30% too narrow, by our tests."], "values": {"refractive_index_at_long_wavelengths": 1.73, "electronic_permittivity": 2.98, "refractive_index_at_589_nm": 1.75, "refractive_index_at_589_nm_by_polarisation": {"nearly perpendicular to the bc plane": 1.71, "along b": 1.76, "at 4° from c": 1.76}, "birefringence_at_long_wavelengths": 0.05, "birefringence_at_589_nm": 0.052, "abbe_number": 54, "onset_of_direct_absorption_at_1_per_μm_eV": 5.75, "onset_above_band_gap_eV": 0.27, "onset_of_direct_absorption_at_10_per_μm_eV": 6.61, "direct_absorption_at_589_nm_per_μm": 0, "efficiency_of_an_ideal_solar_cell_0.5_μm_thick_by_direct_absorption_percent": 0.0}, "structure": {"cell": {"a": 9.881, "b": 6.742, "c": 5.748, "beta": 113.12}, "sites": [["Ca", "2a", 0, 0, 0], ["Ca", "4h", 0, 0.2731, 0.5], ["As", "4i", 0.3154, 0, 0.8696], ["O", "4i", 0.1254, 0, 0.7336], ["O", "4i", 0.3602, 0, 0.1852], ["O", "8j", 0.1302, 0.292, 0.2328]], "relaxed_in": "r²SCAN", "starting_structure": "a calculated one from the Alexandria database"}, "ground_state": {"method": "r²SCAN", "program": "dft", "energy_above_hull_meV_per_atom": 54, "magnetic_order": "none"}, "notes_on_the_results": {"notes": ["Every transition is moved up by 1.21 eV, which makes the least direct gap 5.61 eV, as in HSE06. The band gap in HSE06 is 5.48 eV, and without phonons nothing is absorbed between the two.", "The transition across r²SCAN's least direct gap, at Γ, is forbidden or nearly so: its Kane energy 2|p|²/m is under 0.01 eV. The first transition at that point whose mean Kane energy is 1 eV or more lies 0.09 eV higher.", "Some polarisation reaches 1 per μm at 5.70 eV, and at 5.91 eV all of them do, a spread of 0.20 eV. The first polarisation lies nearly perpendicular to the bc plane and the last at 6° from c, 88° apart.", "Up to 13 eV, the mean ε₂, smoothed by 0.1 eV, has peaks of 4.3 at 9.3 eV and 4.5 at 11.9 eV.", "The onsets share the error of HSE06's gap. In our tests on crystals other than halides to which it gave 4 to 6 eV, HSE06 missed 14 measured band gaps by 0.4 eV on average, nearly always too narrow, and 28 edges of absorption by as much, either way.", "The remaining notes are on the crystal's structure and ground state.", "The crystal lies 54 meV per atom above another structure of this formula, one from the Materials Project in space group R3."]}, "run_times": {"this_property": ["HSE06 single point with band energies (13 atoms, 36 k-points, bands at 5 k-points): 13 s on 16 vCPUs (AMD EPYC).", "r²SCAN single point with independent-particle optics (13 atoms, 105 k-points, 108 bands, k·p interpolation between the k-points): 48 s on 4 vCPUs (AMD EPYC).", "r²SCAN single point with independent-particle optics (13 atoms, 105 k-points, 1 k-point for the optics, 38 empty bands): 14 s on 4 vCPUs (AMD EPYC).", "Together these used 7.6 vCPU-minutes."]}}